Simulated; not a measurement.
{"subject": "Diffusion of one Co adatom on Si(100)-(2×1), with one OH and one H on each dimer, and every OH on the same side of the row", "series": ["Adatoms on Si(100)-(2×1), with one OH and one H on each dimer, and every OH on the same side of the row, in which the adatom changes"], "substrate": "The cell has H₂₄O₄Si₅₆ and one adatom, in 10.87 × 10.87 Å at 90°, and is 26.5 Å high. The slab was cut from the bulk crystal, with 7 atomic layers and an H-capped back. The lowest 2 layers and their H are held. The best arrangements from annealing with the learned potential PET-MAD-S were at most 0.01 eV lower in DFT. Its lattice constants are r²SCAN+rVV10's. The clean slab was relaxed in each semilocal method, also from one random shake, which found nothing lower by over 0.02 eV.", "method": {"r²SCAN+rVV10": "Plane-wave PAW in the DFT code, with a cutoff of 570 eV (the middle of a smooth one), 2 × 2 k-points shifted off Γ, Gaussian smearing of 0.01 eV extrapolated to zero, and a dipole correction. Spin is collinear, with a free moment. Each site and saddle is converged to 0.03 eV/Å on DFT's own forces, and each saddle's DFT curvature along its path is negative or nearly zero, unless a doubt says otherwise. Forces had an SCF tolerance of 1e-6 eV an atom, which is looser than the default. Each energy had the default, and the program's search for lower electronic states.", "rev-vdW-DF2": "Converged in the same way in the same cell, with a cutoff of 510 eV. r²SCAN+rVV10's points didn't give its barriers, so it had a search of its own, from those paths.", "PBEsol": "Converged in the same way in the same cell, with a cutoff of 510 eV. r²SCAN+rVV10's points didn't give its barriers, so it had a search of its own, from those paths.", "HSE06+D3(BJ)": "Single points on r²SCAN+rVV10's structures, at 510 eV, with the search for lower electronic states. D3 has its published weights, under which its coefficients can jump along a path, so the barriers are HSE06's without it. Only each route's highest saddle was repeated.", "search": "The learned potential PET-OMat-S v1.0.0 and then PET-MAD-S v1.6.0, corrected to this case's 599 r²SCAN+rVV10 points, proposed the structures. From 25 unlike places it found 37 sites and traced 213 paths between sites. Exchange with the surface's atoms isn't covered. Every energy here is DFT's, but which sites a saddle joins, and the stability of each point in other directions, rest on that corrected potential. Two uncorrected potentials also relaxed starts on and between the surface's caps. DFT tried 2 proposals of theirs, which gave no site under the lowest until then. Its last rounds also let routes stop at minima beneath the surface that lie above the lowest site, and those then count among its sites.", "left_out": "The energies have no zero-point or thermal part, and no spin–orbit coupling. The cell is neutral, and the surface has no defects but those named."}, "known_errors": ["Against 87 measured barriers on flat faces, mostly of metals, r²SCAN+rVV10's median error is 26% (0.08 eV), more often too high than too low, which misses our mark of 20%. Between cases that share an adatom or a substrate and differ by over 0.1 eV, it has the right order in 169 of 186 pairs, with a mean error of 47% of the mean difference. The measurements have errors too, and those of different laboratories sometimes differ severalfold. Only 9 of them aren't on metals (Ge(001), Si(001), TiO2(110), graphene), and there the median error is 31% (0.09 eV), or 26% in PBEsol.", "Against 26 measured adsorption energies of metal atoms, nearly all on metals, r²SCAN+rVV10's median error is 26% (0.53 eV; always guessing the measured median gives 15%), and it binds too strongly in 21. That misses our mark of 10%.", "A harder search from other starts, begun on another potential, was made for 19 random cases of this sort (4 slower ones, on the less symmetric faces above all, had not ended, and may do worse). It changed 1 of 18 barriers by over 0.03 eV (+0.12 eV), and 3 more had a value in only one of the searches. Rearranged structures are only met by chance, and it met one over 0.1 eV below the usual search's lowest in 4 of those cases. In one its lowest site was 0.1 eV (3%) lower.", "Thicker or wider slabs of this sort weren't tried with an adatom."], "meanings": "An adsorption energy is from the clean slab and the free atom, and is negative where the atom binds. A barrier for hopping is the highest saddle on the lowest route that was found from the adatom's lowest site to a copy of it, less that site's energy. A structure counts as rearranged, and not as a site, if an atom of the slab has left its place, or if the adatom lies over 2 Å below where it would touch the slab from above (by covalent radii). The capping O isn't counted in that height, so a site may lie between the caps or under them. At a site no such O has come off the slab. Hydrogen isn't counted in that height, and at a site the hydrogens may have turned, and one may have left its atom, by up to 4.2 Å.", "doubts": ["Some of these results are doubtful; see the notes after them."], "energies_eV": {"barrier for hopping, in the easiest direction": {"r²SCAN+rVV10": 1.006, "HSE06": 0.727}, "barrier for hopping, in any other direction": {"r²SCAN+rVV10": 1.139, "HSE06": 0.866}, "adsorption energy": {"r²SCAN+rVV10": -3.724, "PBEsol": -5.165, "HSE06+D3(BJ)": -2.282}, "adsorption energy in a structure with a surface bond to H opened": {"r²SCAN+rVV10": -2.436, "rev-vdW-DF2": -2.137, "PBEsol": -2.365}}, "not_found": ["rev-vdW-DF2 has no barrier for hopping in the easiest direction, as its search ended with no route whose site and highest saddle it had both matched to converged ones.", "PBEsol has no barrier for hopping in the easiest direction, as its search ended with no route whose site and highest saddle it had both matched to converged ones."], "agreement_between_methods": ["The barrier for hopping spans 0.279 eV among these 2 methods, or 32% of their mean size.", "The adsorption energy spans 2.883 eV among these 3 methods, or 77% of their mean size.", "The adsorption energy in a structure with a surface bond to H opened spans 0.299 eV among these 3 methods, or 13% of their mean size.", "They agree on the sign of each energy that more than one of them gives."], "rates_per_second": {"about": "At 25, 100, 250 and 400 °C, for crossing one copy of that saddle from the site that its barrier counts from, by transition-state theory with no tunnelling or recrossing. Every method takes r²SCAN+rVV10's prefactors, which treat the adatom alone, on a held slab, as a quantum harmonic oscillator. The prefactors haven't been checked against measurements, and an error of 0.1 eV in a barrier changes a rate 49-fold at 25 °C and 5.6-fold at 400 °C.", "hopping, in the easiest direction": {"prefactor": "7.6e12, 7.5e12, 7.3e12, 7.3e12 (from vibrations of 7.0, 7.5 and 9.0 THz at the site, and 7.5 and 8.8 THz across the saddle)", "r²SCAN+rVV10": "7.5e-5, 1.9e-1, 1.5e3, 2.1e5", "HSE06": "3.9e0, 1.1e3, 7.3e5, 2.6e7", "fastest_over_slowest": "5.2e4, 5.9e3, 4.9e2, 1.2e2"}, "hopping, in any other direction": {"prefactor": "7.9e12, 7.7e12, 7.6e12, 7.5e12 (from vibrations of 7.0, 7.5 and 9.0 THz at the site, and 7.3 and 8.7 THz across the saddle)", "r²SCAN+rVV10": "4.4e-7, 3.2e-3, 8.0e1, 2.2e4", "HSE06": "1.8e-2, 1.6e1, 3.4e4, 2.5e6", "fastest_over_slowest": "4.1e4, 4.9e3, 4.3e2, 1.1e2"}}, "routes_in_r²SCAN+rVV10": {"barrier for hopping, in the easiest direction": "The route runs along the dimer rows. On the corrected potential the route has 2 moves, of 0.0 and 3.9 Å, and advances by (-2.7, -2.7) Å. A move of under 0.3 Å is the surface's own rearrangement, such as a dimer's flip.", "barrier for hopping, in any other direction": "The route runs across the dimer rows. On the corrected potential the route has 5 moves, of 0.0, 3.6, 2.0, 3.7 and 0.0 Å, and advances by (-2.7, 8.2) Å. It stops at a minimum beneath the surface. A move of under 0.3 Å is the surface's own rearrangement, such as a dimer's flip."}, "sites_and_saddles_in_r²SCAN+rVV10": {"lowest site": {"nearest_neighbours_A": "1 Si at 2.11, 1 Si at 2.19, 2 Si at 2.27, 1 Si at 2.28, 2 Si at 2.40", "height_over_the_clean_slab's_outermost_atom_A": -2.47, "most_displaced_atom_of_the_slab_but_any_H_that_keeps_its_bond": "O, by 0.33 Å", "adatom's_Bader_charge_e": -0.73, "adatom's_Hirshfeld_moment_muB": 0.52, "cell's_moment_muB": 1.0, "highest_filled_and_lowest_empty_level_at_the_sampled_k_points_from_the_vacuum_eV": {"r²SCAN+rVV10": [-4.59, -4.03], "HSE06+D3(BJ)": [-4.9, -3.42]}, "atoms_around_the_adatom_A": "Co 0.00 0.00 0.00; Si -1.35 1.34 -0.91; Si 1.46 -1.46 -0.74; Si 0.08 -0.08 -2.27; Si 0.55 2.13 0.55; Si -2.13 -0.54 0.57; Si -0.38 -2.30 0.56; Si 2.30 0.38 0.56; H -0.04 -2.78 1.93; H 2.78 0.04 1.93; O -2.72 -0.10 2.06; H -0.33 2.27 2.61; O 0.17 2.83 2.01; Si 1.42 1.29 -3.57; Si -1.28 -1.41 -3.58"}, "saddle of the hop in the easiest direction": {"energy_over_the_lowest_site_eV": 1.006, "place": "beneath the surface", "nearest_neighbours_A": "1 Si at 2.16, 1 Si at 2.19, 1 Si at 2.21, 1 Si at 2.35, 1 Si at 2.36", "height_over_the_clean_slab's_outermost_atom_A": -2.95, "most_displaced_atom_of_the_slab_but_any_H_that_keeps_its_bond": "Si, by 0.59 Å", "adatom's_Hirshfeld_moment_muB": 1.02, "cell's_moment_muB": 1.0, "highest_filled_and_lowest_empty_level_at_the_sampled_k_points_from_the_vacuum_eV": {"r²SCAN+rVV10": [-4.65, -3.57], "HSE06+D3(BJ)": [-5.01, -3.27]}, "adatom's_rough_share_of_the_motion_along_the_path": 0.89, "atoms_around_the_adatom_A": "Co 0.00 0.00 0.00; Si -1.74 0.72 1.04; Si 0.78 -1.74 1.08; Si 0.95 0.93 -1.77; Si -0.45 2.30 -0.18; Si 2.30 -0.46 -0.19; Si -1.75 -1.77 -1.67; Si -0.43 -0.43 -3.07; Si -0.47 -3.18 -0.25; Si -3.21 -0.50 -0.28; H 1.01 -2.05 2.52; Si 3.14 1.43 0.93; O -2.27 0.96 2.59; Si 1.43 3.17 0.95; H -1.72 1.51 3.15"}, "saddle of the hop in another direction": {"energy_over_the_lowest_site_eV": 1.139, "place": "beneath the surface", "nearest_neighbours_A": "1 Si at 2.16, 1 Si at 2.19, 1 Si at 2.23, 1 Si at 2.36, 1 Si at 2.37", "height_over_the_clean_slab's_outermost_atom_A": -2.94, "most_displaced_atom_of_the_slab_but_any_H_that_keeps_its_bond": "Si, by 0.61 Å", "adatom's_Bader_charge_e": -0.44, "adatom's_Hirshfeld_moment_muB": 1.03, "cell's_moment_muB": 1.0, "highest_filled_and_lowest_empty_level_at_the_sampled_k_points_from_the_vacuum_eV": {"r²SCAN+rVV10": [-4.75, -3.71], "HSE06+D3(BJ)": [-5.14, -3.39]}, "adatom's_rough_share_of_the_motion_along_the_path": 0.85, "atoms_around_the_adatom_A": "Co 0.00 0.00 0.00; Si -1.72 0.79 1.03; Si 0.81 -1.73 1.08; Si 0.96 0.93 -1.78; Si -0.42 2.31 -0.25; Si 2.31 -0.45 -0.20; Si -1.75 -1.74 -1.66; Si -0.43 -0.41 -3.09; Si -0.45 -3.15 -0.26; Si -3.20 -0.46 -0.26; H 1.05 -2.06 2.50; O -2.09 1.13 2.61; Si 3.15 1.45 0.92; Si 1.43 3.17 0.94"}, "other site 1": {"energy_over_the_lowest_site_eV": 0.131, "nearest_neighbours_A": "1 Si at 2.11, 1 Si at 2.20, 1 Si at 2.27, 2 Si at 2.28, 1 Si at 2.40, 1 Si at 2.41", "height_over_the_clean_slab's_outermost_atom_A": -2.45, "most_displaced_atom_of_the_slab_but_any_H_that_keeps_its_bond": "O, by 0.45 Å", "adatom's_Bader_charge_e": -0.73, "adatom's_Hirshfeld_moment_muB": 0.52, "cell's_moment_muB": 1.0, "highest_filled_and_lowest_empty_level_at_the_sampled_k_points_from_the_vacuum_eV": {"r²SCAN+rVV10": [-4.48, -3.91]}, "atoms_around_the_adatom_A": "Co 0.00 0.00 0.00; Si -1.34 1.35 -0.91; Si 1.45 -1.47 -0.76; Si 0.58 2.13 0.54; Si -2.14 -0.55 0.56; Si 0.06 -0.08 -2.27; Si 2.31 0.36 0.53; Si -0.38 -2.31 0.55; H 2.79 0.03 1.90; H -0.04 -2.79 1.92; O -2.80 -0.15 2.02; H -2.18 0.16 2.69; O 0.32 2.84 2.02; H 0.06 2.24 2.73; Si 1.40 1.28 -3.59; Si -1.31 -1.42 -3.58"}, "other site 2": {"energy_over_the_lowest_site_eV": 0.15, "nearest_neighbours_A": "1 Si at 2.11, 1 Si at 2.18, 2 Si at 2.26, 1 Si at 2.27, 2 Si at 2.39", "height_over_the_clean_slab's_outermost_atom_A": -2.5, "most_displaced_atom_of_the_slab_but_any_H_that_keeps_its_bond": "Si, by 0.24 Å", "adatom's_Bader_charge_e": -0.75, "adatom's_Hirshfeld_moment_muB": 0.51, "cell's_moment_muB": 1.0, "highest_filled_and_lowest_empty_level_at_the_sampled_k_points_from_the_vacuum_eV": {"r²SCAN+rVV10": [-4.69, -4.14]}, "atoms_around_the_adatom_A": "Co 0.00 0.00 0.00; Si -1.36 1.32 -0.93; Si 1.46 -1.46 -0.71; Si 0.08 -0.08 -2.26; Si 0.49 2.13 0.60; Si -2.13 -0.51 0.59; Si 2.28 0.39 0.59; Si -0.40 -2.28 0.60; O -2.66 0.03 2.07; H -0.06 -2.75 1.97; H -0.57 2.13 2.56; H 2.76 0.04 1.96; O -0.04 2.74 2.04; Si 1.41 1.31 -3.54; Si -1.30 -1.41 -3.55"}, "structure with a surface bond to H opened": {"found": "Apart from the search, by a relaxation that began with the atom inside such a bond. Here one O–H bond has gone from 0.96 to 3.23 Å, with that H 1.55 Å from the adatom. Any other method relaxed this structure. The adatom then moved by 0.8 Å in rev-vdW-DF2 and 0.7 Å in PBEsol, so the methods' structures may differ.", "nearest_neighbours_A": "1 H at 1.55, 1 O at 1.84, 1 O at 2.07", "height_over_the_clean_slab's_outermost_atom_A": 0.51, "most_displaced_atom_of_the_slab_but_any_H_that_keeps_its_bond": "H, by 2.56 Å, with its neighbours 1 Co at 1.55 Å", "adatom's_Hirshfeld_moment_muB": 2.7, "atoms_around_the_adatom_A": "Co 0.00 0.00 0.00; H 0.38 0.45 1.44; O -0.95 -1.22 -0.98; O 1.36 1.17 -1.05; H 1.89 1.71 -0.45; Si -0.67 -1.78 -2.48; Si 2.00 0.85 -2.62; Si 0.22 -0.07 -3.84"}}, "in_the_other_searches": {"PBEsol": {"lowest site": {"nearest_neighbours_A": "1 Si at 2.13, 1 Si at 2.19, 3 Si at 2.27, 2 Si at 2.37", "size_of_the_adatom's_moment_muB": 0.0}}}, "clean_surface": {"band_edges_on_a_Γ_centred_2x2_mesh_from_the_vacuum_eV": {"r²SCAN+rVV10": [-4.86, -3.55], "HSE06+D3(BJ)": [-5.15, -3.41]}, "the_same_at_the_k_points_of_the_adatom's_runs,_which_can_miss_the_edges": {"r²SCAN+rVV10": [-4.92, -3.38], "HSE06+D3(BJ)": [-5.21, -3.23]}}, "free_atom": {"moment_muB": {"r²SCAN+rVV10": 3.0, "rev-vdW-DF2": 3.0, "PBEsol": 3.0, "HSE06+D3(BJ)": 3.0}}, "notes_on_the_results": {"doubts": ["The search's lowest site opens no bond of the surface's caps. A separate start, with the atom inside one of the surface's bonds to H, ended with one O–H bond open, 1.29 eV higher in r²SCAN+rVV10. That is only a local minimum, and other such structures, which can be far lower, weren't sought.", "The search in r²SCAN+rVV10, rev-vdW-DF2 and PBEsol stopped at its limit of paths or time, with rival routes untraced, so a barrier may be too high, and the direction that is called the easiest is only the easiest that was found.", "At the lowest site the atom lies within the top layers, with six or more of their atoms around it, so it is no ordinary adatom.", "The saddle of the hop in the easiest direction lies beneath the surface.", "The saddle of the hop in another direction lies beneath the surface.", "For the saddle of the hop in the easiest direction and saddle of the hop in another direction, the program warned in HSE06+D3(BJ) that D3's coefficients switch near this geometry, which affects the adsorption energy."]}, "run_times": ["r²SCAN+rVV10 relaxation of a clean slab (84 atoms): 84 s on 16 vCPUs (AMD EPYC).", "search for sites and paths on the learned potential PET-OMat-S v1.0.0 (85 atoms): 3,755 s on 8 vCPUs (AMD EPYC).", "r²SCAN+rVV10 single points that steer the search in the DFT code, 119 runs (85 atoms): 62 to 731 s each on 16 vCPUs (AMD EPYC, AMD EPYC 9755, Intel Xeon, Intel Xeon 6975P-C, Intel Xeon Platinum 8259CL, Intel Xeon Platinum 8488C).", "search for sites and paths on the learned potential PET-OMat-S v1.0.0, corrected to the DFT points so far, 2 runs (85 atoms): 2,359 to 3,582 s each on 16 vCPUs (AMD EPYC, Intel Xeon).", "r²SCAN+rVV10 points that settle a minimum, and its search for lower states, in the DFT code, 10 runs (85 atoms): 288 to 1,177 s each on 16 vCPUs (AMD EPYC, AMD EPYC 9755, Intel Xeon).", "r²SCAN+rVV10 points that settle a saddle, and its search for lower states, in the DFT code, 26 runs (85 atoms): 168 to 2,373 s each on 16 vCPUs (AMD EPYC, AMD EPYC 9755, Intel Xeon, Intel Xeon 6975P-C, Intel Xeon Platinum 8259CL).", "search for sites and paths on the learned potential PET-MAD-S v1.6.0, corrected to the DFT points so far, 23 runs (85 atoms): 2,136 to 15,542 s each on 16 vCPUs (AMD EPYC, Intel Xeon).", "search for sites between the caps, on the learned potential PET-OMat-S v1.0.0 (85 atoms): 239 s on 16 vCPUs (AMD EPYC).", "search for sites between the caps, on the learned potential PET-MAD-S v1.6.0 (85 atoms): 318 s on 16 vCPUs (AMD EPYC).", "r²SCAN+rVV10 single points that steer the search in the DFT code, 47 runs (85 atoms): 12 to 32 s each on one H100.", "r²SCAN+rVV10 points that settle a saddle, and its search for lower states, in the DFT code, 11 runs (85 atoms): 35 to 108 s each on one H100.", "r²SCAN+rVV10 points that settle a minimum, and its search for lower states, in the DFT code, 6 runs (85 atoms): 50 to 90 s each on one H100.", "r²SCAN+rVV10 single point of a clean slab, with the search for lower states, in the DFT code (84 atoms): 50 s on 16 vCPUs (AMD EPYC).", "r²SCAN+rVV10 states of a free atom in the DFT code (1 atoms): 275 s on 8 vCPUs (AMD EPYC).", "r²SCAN+rVV10 single point of a clean slab, for its band edges, in the DFT code (84 atoms): 11 s on one H200.", "rev-vdW-DF2 relaxation of a clean slab, 2 runs (84 atoms): 27 to 84 s each on 16 vCPUs (AMD EPYC).", "rev-vdW-DF2 points that settle a minimum, and its search for lower states, in the DFT code, 6 runs (85 atoms): 37 to 154 s each on one H100.", "PBEsol relaxation of a clean slab, 2 runs (84 atoms): 25 to 59 s each on 16 vCPUs (AMD EPYC, Intel Xeon).", "PBEsol points that settle a minimum, and its search for lower states, in the DFT code, 4 runs (85 atoms): 66 to 113 s each on one H100.", "r²SCAN+rVV10 single points for the adatom's vibrations in the DFT code, 3 runs (85 atoms): 23 to 34 s each on one H100.", "rev-vdW-DF2 single point of a clean slab, with the search for lower states, in the DFT code (84 atoms): 55 s on 16 vCPUs (AMD EPYC).", "rev-vdW-DF2 states of a free atom in the DFT code (1 atoms): 67 s on 8 vCPUs (AMD EPYC).", "rev-vdW-DF2 points that settle a saddle, and its search for lower states, in the DFT code, 8 runs (85 atoms): 24 to 160 s each on one H100.", "rev-vdW-DF2 single points that steer the search in the DFT code, 21 runs (85 atoms): 15 to 39 s each on one H100.", "search for sites and paths on the learned potential PET-OMAD-S v1.0.0, corrected to the DFT points so far (85 atoms): 8,926 s on 16 vCPUs (AMD EPYC).", "PBEsol single point of a clean slab, with the search for lower states, in the DFT code (84 atoms): 62 s on 16 vCPUs (AMD EPYC).", "PBEsol states of a free atom in the DFT code (1 atoms): 52 s on 8 vCPUs (AMD EPYC).", "PBEsol points that settle a saddle, and its search for lower states, in the DFT code, 3 runs (85 atoms): 35 to 95 s each on one H100.", "PBEsol single points that steer the search in the DFT code, 12 runs (85 atoms): 15 to 30 s each on one H100.", "HSE06+D3(BJ) single point of a clean slab, with the search for lower states, in the DFT code (84 atoms): 31 s on one H100.", "HSE06+D3(BJ) states of a free atom in the DFT code (1 atoms): 136 s on 8 vCPUs (AMD EPYC).", "HSE06+D3(BJ) single point of a clean slab, for its band edges, in the DFT code (84 atoms): 13 s on one H100.", "HSE06+D3(BJ) single points, with the search for lower states, in the DFT code (85 atoms): 102 s on one H100."]}